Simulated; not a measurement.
{"title": "Dissociative adsorption, on bare Mo(110): MoOCl₄ dissociates at its bond to Cl", "sort": "dissociative adsorption", "process": "Steps of this sort occur in chemical vapour and atomic layer deposition. These molecules and this surface are one of many combinations that were calculated for comparison, and need not be a working process.", "equation": "MoOCl₄ → MoOCl₃* + Cl*", "notation": "A star marks what is bound to the surface.", "surface": "bare Mo(110)", "molecules": ["MoOCl₄, tetrachlorooxomolybdenum"], "series": [{"series": "on several surfaces: MoOCl₄ dissociates at its bond to Cl", "what_changes": "the surface", "here": "bare Mo(110)"}, {"series": "on bare Mo(110): a precursor of Mo dissociates at its bond to Cl", "what_changes": "the rest of the precursor", "here": "MoOCl₄"}], "method": {"slab": "The slab was cut from the bulk crystal, with 4 atomic layers. The lowest 2 are held at the bulk's places. The cell has r²SCAN+rVV10's own lattice constants. For this record DFT relaxed all but the 32 held atoms of the slab's 64 (Mo₆₄), in a periodic cell of 10.89 by 10.89 Å at 109° (1.12 nm²) that is 27.5 Å high.", "dft": "Plane-wave PAW DFT in our DFT code, with a cutoff of 540 eV (around which the plane waves fade out), a 3×3 mesh of k-points centred on Γ, Gaussian smearing of 0.2 eV and a dipole correction. Each gas is one molecule in a box, at the same cutoff. Structures were converged on r²SCAN+rVV10's own forces, to 0.03 eV/Å unless a doubt says otherwise, by our optimiser, in which a learned potential only chooses the next point. Each energy is then a single point with a search for lower electronic states, magnetic ones included. The values in rev-vdW-DF2 and RPBE are such single points on r²SCAN+rVV10's structures, and not those methods' own minima or saddles. RPBE has no dispersion term, so can put a state that dispersion binds, as it does a large adsorbed molecule, far too high.", "search": "Paths were searched with the potential PET-MAD (PET-MAD-S 1.6, learned from r²SCAN without spin), with D3(BJ) added. From 6 choices of reacting atoms it relaxed 160 poses with the bonds half made, tried to climb from 32 of them to saddles, and drove the bonds from 20 other starts, and found 14 paths, repeats included. The choices were of these sorts: over one Mo atom; with the molecule's Mo brought to a Mo atom bonded to ten Mo, and its Cl to a Mo atom bonded to ten Mo; with only the ligand brought to a Mo atom bonded to ten Mo. A second learned potential made 147 further searches for saddles and relaxed 200 poses of the adsorbed gas. One of the lowest paths was then tried in DFT. A lower path, or another reaction altogether, may exist. Any barrier between the gas and the path's start wasn't searched for in DFT. For the product, DFT also began from a like step's form, with this step's elements put in and relaxed on a learned potential.", "zero_point_terms": "They are harmonic, from the vibrations of 7 atoms at and around the reacting bonds, with all the others held. Each is for r²SCAN+rVV10's own states, and needn't suit a method whose value is between others.", "warnings": "The optimiser's points go through the program's interface for dynamics, which can warn of a trajectory's energy whenever the search jumps to an unrelated structure. A real change of electronic state at a given structure shows against its single point, and is then listed as a doubt."}, "known_errors": ["This sort of step missed our check against measurements. Against 10 barriers from the gas to the dissociation of H₂, CH₄ and NH₃ on elemental metals, derived from experiments, r²SCAN+rVV10 was off by 0.34 eV on average (55% of their mean size), and too low in 9. Of 24 differences over 0.3 eV between those cases, r²SCAN+rVV10 had the right sign in 24, and was off by 0.26 eV (35%) on average. Most of the references are for a rigid face, where ours relaxes. That of H₂ on Ru is on the way in from the gas, where ours is a later saddle. No precursor was checked.", "In 97 random steps of this kind, searched with one potential, a second search with twice the tries found a path more than 0.1 eV lower, or one with no barrier, in 16, where barriers averaged 0.9 eV. Three slower ones hadn't ended, and neither search can find a mechanism that wasn't among its routes.", "On our structures, mostly of non-metals, VASP's single points repeated 133 of r²SCAN+rVV10's barriers to 0.008 eV on average (1% of their mean size), and 159 reaction energies to 0.012 eV (1%). A finer k-mesh moved such values by under 0.01 eV on average (under 1%), and by 0.17 eV at most.", "Energies are electronic ones, extrapolated to no smearing, with no zero-point, thermal or entropy terms and no spin–orbit coupling. They hold for this slab and coverage, and the slab's size wasn't varied for this case."], "doubts": ["Some of these results are doubtful; see the notes after them."], "reacting_bonds": {"site_and_mechanism": "with only the ligand brought to a Mo atom bonded to ten Mo", "bonds_to_break": ["Mo65–Cl67"], "pairs_that_the_search_drew_together": ["Cl67–Mo52"]}, "outcome": "No barrier was found along this path. DFT followed it downhill to the reacted state. It starts 0.65 eV below the reactants apart, with the gas's nearest atom 3.9 Å from one of the surface's.", "values": [{"quantity": "barrier from the path's start to its end", "definition": "No saddle was found, in r²SCAN+rVV10. The other methods didn't test that.", "eV": {"r²SCAN+rVV10": 0.0}}, {"quantity": "reaction energy", "definition": "The energy of the path's end less that of the reactants apart. It's negative where the step releases energy. The product is the minimum in which this path ends, and may not be the lowest.", "eV": {"r²SCAN+rVV10": -6.57, "rev-vdW-DF2": -5.94, "RPBE": -3.84}, "agreement": "The slab's 2 methods with dispersion agree on the sign, and span 0.63 eV, or 10% of r²SCAN+rVV10's value. RPBE, without dispersion, has the same sign as r²SCAN+rVV10.", "zero_point_term_to_add_eV": {"r²SCAN+rVV10": 0.0}}, {"quantity": "reaction energy to the lowest product found", "definition": "The same equation's energy, to the lowest product found, which DFT relaxed from a form that this or a like step had reached. This case's series take this value. In it Mo65 is bonded to O66, Mo56, Mo52, Cl70, Cl69, Cl68, Mo53 and Mo51; Cl67 is bonded to Mo62, Mo63 and Mo58.", "eV": {"r²SCAN+rVV10": -7.73, "rev-vdW-DF2": -7.04, "RPBE": -4.85}, "agreement": "The slab's 2 methods with dispersion agree on the sign, and span 0.69 eV, or 9% of r²SCAN+rVV10's value. RPBE, without dispersion, has the same sign as r²SCAN+rVV10."}], "states": {"about": "All of these are r²SCAN+rVV10's, unless a key names another method. An atom's number is its place in the cell, and a bonded neighbour is any atom within about 1.3 times the sum of the covalent radii, which at a saddle can be a mere contact. Energies count from the surface before the step, with any arriving gas far away. Where a molecule has no bound empty level, its LUMO is a state of its box. A d band's centre is taken from 10 eV below the Fermi level to 5 eV above. The dipole is the whole cell's, and is positive where its positive end is on top.", "in_order": [{"state": "the surface before the step", "is": "a minimum", "bonded_neighbours_Å": {"Mo52": "10 Mo at 2.65 to 3.14"}, "bader_charges_e": {"Mo52": -0.07}, "work_function_eV": 4.74, "d_band_centres_from_the_fermi_level_eV": {"Mo52": -0.34}, "dipole_e_Å": 0.08}, {"state": "the arriving gas", "is": "a molecule of MoOCl₄", "lengths_Å": {"Mo65–Cl67": 2.29}, "bonded_neighbours_Å": {"Mo65": "O66 1.65, Cl70 2.29, Cl67 2.29, Cl69 2.29, Cl68 2.29", "Cl67": "Mo65 2.29"}, "bader_charges_e": {"Mo65": 2.39, "Cl67": -0.44}, "homo_lumo_gap_eV": {"r²SCAN+rVV10": 1.66}}, {"state": "the path's start", "is": "no minimum, but the point from which DFT's free relaxation began, as the potential's search placed it", "energy_eV": -0.65, "lengths_Å": {"Mo65–Cl67": 2.39, "Cl67–Mo52": 3.9}}, {"state": "the path's end", "is": "a minimum", "energy_eV": -6.57, "lengths_Å": {"Mo65–Cl67": 3.67, "Cl67–Mo52": 2.58}, "bonded_neighbours_Å": {"Mo52": "Cl67 2.58, 11 Mo at 2.62 to 3.19", "Mo65": "O66 1.69, Cl70 2.54, Cl69 2.55, Cl68 2.57, Mo56 2.67, Mo52 2.81, Mo51 2.86", "Cl67": "Mo64 2.51, Mo49 2.51, Mo52 2.58"}, "bader_charges_e": {"Mo52": 0.27, "Mo65": 1.31, "Cl67": -0.61, "sum over the atoms from the gas": -2.02}, "work_function_eV": 4.78, "dipole_e_Å": 0.02, "other_bonds_since_the_reactants": "Mo49–Cl67, Mo50–Cl70, Mo51–Mo65, Mo51–Cl68, Mo51–Cl70, Mo52–Mo65, Mo55–Cl70, Mo56–Mo65 and 4 more formed"}]}, "structures": {"about": "Positions in Å of the reacting groups and the atoms that hold them, with the vacuum along +z. The slab is periodic in its plane, so two bonded atoms may be printed a cell apart. The minima and saddles are r²SCAN+rVV10's.", "the path's start": "Mo49 3.63 5.14 12.59; Mo50 6.35 -2.57 12.59; Mo51 5.45 0.00 12.59; Mo52 4.54 2.56 12.62; Mo55 8.17 0.00 12.59; Mo56 7.26 2.57 12.59; Mo60 9.99 2.57 12.59; Mo63 2.72 0.00 12.59; Mo64 1.81 2.57 12.59; Mo65 4.85 1.76 18.54; O66 4.81 2.94 19.69; Cl67 4.21 2.82 16.49; Cl68 2.72 0.88 18.49; Cl69 6.98 1.82 17.62; Cl70 5.50 -0.09 19.71", "the path's end": "Mo49 3.63 5.16 12.60; Mo50 6.36 -2.62 12.58; Mo51 5.40 -0.07 12.65; Mo52 4.62 2.57 12.69; Mo55 8.18 -0.06 12.58; Mo56 7.24 2.64 12.65; Mo60 10.00 2.52 12.65; Mo63 2.70 0.04 12.65; Mo64 1.77 2.58 12.60; Mo65 6.13 1.60 14.85; O66 5.60 2.77 15.94; Cl67 3.07 3.60 14.49; Cl68 3.99 0.19 14.88; Cl69 8.53 2.46 14.87; Cl70 7.04 -0.76 14.76"}, "notes_on_the_results": {"doubts": ["The single point of the lowest product has a force of 0.20 eV/Å, where the run that made its structure had 0.02. That run had no spin, and the single point has moments."]}, "run_times": ["search for the step's paths with the learned potential PET-MAD and D3(BJ) (70 atoms): 1,271 s on 16 vCPUs (Intel Xeon).", "first guesses at the step's saddles with the learned potential PET-MAD and D3(BJ) (70 atoms): 155 s on 16 vCPUs (Intel Xeon).", "searches for saddles and their ends with a learned potential, and not DFT, 3 runs (70 atoms): 27 to 35 s each on one shared H100.", "turning groups about their bonds, with no energies: 2 s on 4 vCPUs (AMD EPYC).", "relaxations with a learned potential, and not DFT, 2 runs (70 atoms): 44 to 56 s each on one shared H100.", "checks of the proposed structures with the learned potential PET-MAD and D3(BJ), 2 runs (70 atoms): 10 to 158 s each on 8 vCPUs (AMD EPYC).", "r²SCAN+rVV10 relaxation in our DFT code, with the learned potential PET-MAD choosing the steps, 8 runs (64 to 70 atoms): 102 to 1,559 s each on 16 vCPUs (AMD EPYC, AMD EPYC 9755).", "r²SCAN+rVV10 single point in our DFT code, with a search for lower electronic states, 10 runs (64 to 70 atoms): 618 to 2,217 s each on 16 vCPUs (AMD EPYC, AMD EPYC 9755).", "r²SCAN+rVV10 relaxation of a molecule in our DFT code, with the learned potential PET-MAD choosing the steps (6 atoms): 42 s on 8 vCPUs (Intel Xeon).", "r²SCAN+rVV10 single point of a molecule in our DFT code, with a search for lower electronic states (6 atoms): 60 s on 8 vCPUs (AMD EPYC).", "r²SCAN+rVV10 search for saddles and their ends in our DFT code, with the learned potential PET-MAD choosing the steps (70 atoms): 1,493 s on 16 vCPUs (AMD EPYC).", "r²SCAN+rVV10 search for saddles and their ends in our DFT code, with the learned potential PET-MAD choosing the steps (70 atoms): 2,587 s on 32 vCPUs (AMD EPYC).", "r²SCAN+rVV10 single point in our DFT code, with a search for lower electronic states, 2 runs (70 atoms): 400 to 503 s each on 32 vCPUs (AMD EPYC).", "search for the lowest product with the learned potential PET-MAD and D3(BJ) (70 atoms): 197 s on 16 vCPUs (Intel Xeon).", "rev-vdW-DF2 single point in our DFT code, with a search for lower electronic states (70 atoms): 407 s on 32 vCPUs (AMD EPYC 9755).", "RPBE single point in our DFT code, with a search for lower electronic states (70 atoms): 300 s on 32 vCPUs (AMD EPYC 9755).", "rev-vdW-DF2 single point of a molecule in our DFT code, with a search for lower electronic states (6 atoms): 39 s on 8 vCPUs (AMD EPYC).", "RPBE single point of a molecule in our DFT code, with a search for lower electronic states (6 atoms): 21 s on 8 vCPUs (AMD EPYC).", "rev-vdW-DF2 single point in our DFT code, with a search for lower electronic states, 2 runs (64 to 70 atoms): 469 to 613 s each on 16 vCPUs (AMD EPYC).", "RPBE single point in our DFT code, with a search for lower electronic states, 2 runs (64 to 70 atoms): 419 to 424 s each on 16 vCPUs (AMD EPYC).", "r²SCAN+rVV10 force constants by finite differences in our DFT code, 2 runs (64 to 70 atoms): 321 to 1,964 s each on 16 vCPUs (AMD EPYC).", "r²SCAN+rVV10 force constants by finite differences in our DFT code (6 atoms): 194 s on 8 vCPUs (AMD EPYC)."]}